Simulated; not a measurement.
{"formula": "La3CoIn3Ge2", "space_group": "P-62m", "property": "orbital make-up of the electronic states", "method": {"name": "r²SCAN, with Löwdin's projections of the states", "program": "our DFT code", "known_error": "In our tests on 61 crystals, our DFT code and VASP agreed within 0.05 eV on a centre and 1 point on a share nine times in ten, but another choice of orbitals often changes a share by 10 to 60% of itself, and typically moves a centre by 0.1 eV, or by 0.3 for an early metal's d and 0.7 for a metal's p."}, "notes": ["Our DFT code projects the states on free atoms' orbitals, made orthogonal by Löwdin's method, and our own script averages over energy, so counts and shares are approximate.", "A shell's centre is the mean energy of the middle 80% of its filled states, over all its element's atoms, and its marks are the means around their 10% and 90% points. Its count includes its share of the bonds, so a formally empty shell has one too.", "Energies are from the Fermi level, and states are counted down to −12 eV, or −17 for La 5d, In 5s, In 5p, Ge 4s and Ge 4p. A shell may have gaps between its marks, so its centre is a mean and needn't be a level. Weight in a distant band can pull a mark far out, and the centre too.", "Densities of states are of both spins, and are converged to about 5%, except beside narrow peaks and in dips. Those at the Fermi level are averaged over about 0.1 eV, so beside a steep edge they take in its tail.", "The rest of the states lies in shells that aren't named, such as most elements' outer s, or in no orbital, as between the atoms. Most metals' empty p shells aren't projected on, so their neighbours' counts and shares take in part of that weight.", "The d shell of La is wide enough to take in part of the neighbours' states, so its weight in the filled states and at the Fermi level can be too high.", "The f shell of La is empty in the free atom, so its count is mixed in from other states, and its weight in the filled states and at the Fermi level depends much on the projection.", "These states are calculated without spin–orbit coupling, which would split In 5p.", "The remaining notes are on the crystal's structure and ground state.", "r²SCAN puts the magnetic metals Cr, Fe and Co too low in energy beside many of their compounds, so one that has been made can seem unstable, most of all where that element is among its competing phases.", "r²SCAN can give a metal moments that are too large, or that the real one lacks, and can choose the wrong order."], "values": {"filled_shells": {"La 5d": {"electrons_per_atom": 2.2, "centre_eV": -2.25, "lower_mark_eV": -6.8, "upper_mark_eV": -0.5}, "La 4f": {"electrons_per_atom": 0.2, "centre_eV": -1.61, "lower_mark_eV": -4.4, "upper_mark_eV": -0.5}, "Co 3d": {"electrons_per_atom": 7.8, "centre_eV": -1.85, "lower_mark_eV": -3.0, "upper_mark_eV": -0.7}, "In 5s": {"electrons_per_atom": 1.1, "centre_eV": -5.76, "lower_mark_eV": -8.4, "upper_mark_eV": -2.3}, "In 5p": {"electrons_per_atom": 2.0, "centre_eV": -2.79, "lower_mark_eV": -7.3, "upper_mark_eV": -0.8}, "Ge 4s": {"electrons_per_atom": 1.3, "centre_eV": -8.4, "lower_mark_eV": -9.2, "upper_mark_eV": -5.1}, "Ge 4p": {"electrons_per_atom": 2.8, "centre_eV": -2.24, "lower_mark_eV": -5.0, "upper_mark_eV": -1.0}}, "states_at_the_fermi_level_per_eV_per_atom": 0.32, "mean_states_per_eV_per_atom_in_ranges_from_the_fermi_level": {"−1.5 to 0 eV": 0.71, "−0.3 to 0 eV": 0.34, "0 to 0.3 eV": 0.34, "0 to 1.5 eV": 0.68}, "shares_at_the_fermi_level_percent": {"La 5d": 55, "Co 3d": 15, "In 5p": 14, "Ge 4p": 6, "La 4f": 4, "In 5s": 2, "Ge 4s": 1, "the rest": 4}, "states_at_the_fermi_level_per_eV_per_atom_of_its_element": {"La 5d": 0.53, "La 4f": 0.042, "Co 3d": 0.42, "In 5s": 0.017, "In 5p": 0.13, "Ge 4s": 0.01, "Ge 4p": 0.086}}, "structure": {"cell": {"a": 7.553, "c": 4.447}, "sites": [["La", "3f", 0.3998, 0, 0], ["Co", "1a", 0, 0, 0], ["In", "3g", 0.7654, 0, 0.5], ["Ge", "2d", "1/3", "2/3", 0.5]], "relaxed_in": "r²SCAN", "starting_structure": "a calculated one from the Alexandria database"}, "ground_state": {"method": "r²SCAN", "program": "our DFT code", "energy_above_hull_meV_per_atom": 27, "magnetic_order": "antiferromagnetic"}, "notes_on_the_results": {"notes": ["Within 1.5 eV of the Fermi level the density of states, per eV and atom and averaged over about 0.1 eV, is highest (1.24) at the upper end of that range. Within 1.5 eV of the Fermi level it is lowest (0.21) at −0.35 eV."]}, "run_times": {"this_property": ["Our DFT code, r²SCAN single point with density of states (18 atoms, 144 k-points, 800-point k-mesh for the density of states, spin-polarised): 1.7 min on 16 vCPUs (AMD EPYC)."]}}